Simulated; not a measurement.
{"formula": "Ba3Ir4Sn16", "space_group": "I4/mmm", "property": "electric field gradients and quadrupole couplings", "method": {"name": "r²SCAN", "program": "dft", "known_error": "These runs use's own PAW data, which differ from the ground state's."}, "notes": ["The gradients are for atoms at rest. Vzz is the tensor's principal value of largest size. A coupling is the size of eQVzz/h, for the isotope's tabulated quadrupole moment Q (Stone, IAEA, INDC(NDS)-0833, 2021). A site's number counts its element's sites in the structure's order.", "Spin–orbit coupling is left out, which can move the gradients at and beside Ir and Sn. In our tests it moved some heavy elements' by next to nothing, and Bi's in Bi₂Se₃ by over half.", "The remaining notes are on the crystal's structure and ground state.", "r²SCAN puts grey tin, the reference for Sn, about 0.1 eV per atom too far below white tin, the metal (against the real difference in Mehl et al., arXiv:2010.07168). So a metal's formation energy can be about 0.1 eV too high for each Sn atom, as our fit to measured intermetallics also finds, with a wide scatter. That changes its energy above the hull only where elemental Sn is a competing phase."], "caution": "Some of these results are doubtful; see the notes after them.", "values": {"sites": {"Ba1": {"Vzz_1e21_V_per_m2": 1.97, "asymmetry": 0.0, "isotope": "137Ba", "quadrupole_coupling_size_MHz": 11.3, "highest_NQR_line_MHz": 5.63}, "Ba2": {"Vzz_1e21_V_per_m2": -0.6, "asymmetry": 0.0, "isotope": "137Ba", "quadrupole_coupling_size_MHz": 3.43, "highest_NQR_line_MHz": 1.71}, "Ir": {"Vzz_1e21_V_per_m2": 5.04, "asymmetry": 0.78, "Vzz_axis": "along c", "isotope": "191Ir", "quadrupole_coupling_size_MHz": 99.3, "highest_NQR_line_MHz": 54.5}, "Sn1": {"Vzz_1e21_V_per_m2": 1.41, "asymmetry": 0.0}, "Sn2": {"Vzz_1e21_V_per_m2": -1.08, "asymmetry": 0.0}, "Sn3": {"Vzz_1e21_V_per_m2": 3.32, "asymmetry": 0.19}, "Sn4": {"Vzz_1e21_V_per_m2": -27.4, "asymmetry": 0.83}}}, "structure": {"cell": {"a": 7.13, "c": 24.77}, "sites": [["Ba", "2a", 0, 0, 0], ["Ba", "4d", 0, 0.5, 0.25], ["Ir", "8g", 0, 0.5, 0.0891], ["Sn", "4e", 0, 0, 0.1971], ["Sn", "4e", 0, 0, 0.3084], ["Sn", "8j", 0.2131, 0.5, 0], ["Sn", "16m", 0.2443, 0.2443, 0.1249]], "relaxed_in": "r²SCAN", "starting_structure": "a guess, made by putting other elements into another crystal's structure, and relaxing or resizing it with learned potentials"}, "ground_state": {"method": "r²SCAN", "program": "dft", "energy_above_hull_meV_per_atom": 45, "magnetic_order": "none"}, "notes_on_the_results": {"notes": ["At Ir, a coarser mesh of k-points changes the gradient by 12%.", "By Löwdin's projections in the DFT code, Ir's d orbitals hold 8.24 electrons, and dxy + dx²−y² − (dxz + dyz)/2 − dz² is −0.12, with z along the axis of Vzz. These counts move charge from anions to cations, so they compare only between sites with like neighbours, and to about 0.03 electron. A positive imbalance makes Vzz more positive, but uneven p orbitals, which aren't counted, often outweigh it.", "The gradient at Ir is less sure than the known error says.", "At Ba1, Ba2, Sn1, Sn2, Sn3 and Sn4, a coarser mesh of k-points may change the gradient by up to a quarter, or by 0.04 × 10²¹ V/m² where it is small.", "Where the asymmetry is near 1, Vzz's sign and axis say little."]}, "run_times": {"this_property": ["r²SCAN single point with electric field gradients (23 atoms, 392 k-points): 2.4 min on 4 vCPUs (Intel Xeon).", "r²SCAN single point with electric field gradients on a coarser k-mesh as a check (23 atoms, 147 k-points): 30 s on 4 vCPUs (Intel Xeon).", "r²SCAN single point (23 atoms, 147 k-points): 50 s on 16 vCPUs (Intel Xeon).", "Together these used 25 vCPU-minutes."]}}